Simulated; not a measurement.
{"formula": "Sr3O2(AsO4)", "space_group": "Cmc2_1", "property": "band gap and magnetic moments under pressure", "method": {"name": "r²SCAN, from cells of slightly less and more volume with the shape and atoms relaxed, at 0 K", "program": "dft", "known_error": "In our tests of r²SCAN on nine mostly stiff crystals without moments, the gap's dE/d ln V was on average 1.0 eV from the measured one and its dE/dP 7 meV per GPa, though a soft crystal's error per GPa can be many times that, and those tests say nothing of a magnet's slopes."}, "notes": ["The remaining notes are on the crystal's structure and ground state.", "Where the moments lie on non-metals, the gap in r²SCAN can be far narrower than a hybrid functional's.", "r²SCAN can choose the wrong magnetic order, or give one to a crystal that really has none."], "caution": "Some of these results are doubtful; see the notes after them.", "structure": {"cell": {"a": 9.915, "b": 12.426, "c": 5.418}, "sites": [["Sr", "4a", 0, 0.1035, 0], ["Sr", "8b", 0.1947, 0.3915, 0.0338], ["As", "4a", 0, 0.3057, 0.5755], ["O", "4a", 0, 0.2945, 0.2637], ["O", "4a", 0, 0.4353, 0.6765], ["O", "8b", 0.1375, 0.2453, 0.7011], ["O", "8b", 0.1619, 0.009, 0.2688]], "relaxed_in": "r²SCAN", "starting_structure": "a calculated one from the Alexandria database"}, "values": {"gap_slope_with_pressure_meV_per_GPa": -7.3, "gap_slope_with_log_volume_eV": 0.44, "least_direct_gap_slope_with_log_volume_eV": 0.38, "log_moment_slope_with_log_volume": 0.14, "hydrostatic_bulk_modulus_GPa": 60.7}, "ground_state": {"method": "r²SCAN", "program": "dft", "energy_above_hull_meV_per_atom": 83, "band_gap_eV": 1.42, "magnetic_order": "antiferromagnetic"}, "notes_on_the_results": {"notes": ["With 2% less and more volume (steps of 0.02 in ln V), and the shape and atoms relaxed, in the same magnetic order, the pressure changes by +1.30 and −1.13 GPa, which is a bulk modulus of 60.7 GPa. Each 1% of volume changes a by 0.32%, b by 0.50% and c by 0.18%.", "The r²SCAN gap changes by −9 meV when squeezed and by +9 meV when stretched, so dE/d ln V is 0.44 eV and dE/dP is −7.3 meV per GPa.", "The least direct gap changes by −8 meV when squeezed and by +8 meV when stretched, so its dE/d ln V is 0.38 eV and its dE/dP is −6.3 meV per GPa.", "The integral of the spin density's size, which is 0.10 μB per atom, changes by −0.28% when squeezed and by +0.30% when stretched, so d ln m/d ln V is 0.14.", "A slope of under 1 eV in the volume is within the method's error, so even its sign is unsure.", "The remaining notes are on the crystal's structure and ground state.", "In its magnetic order, a distortion strains the crystal by up to 0.4% and shifts atoms by up to 0.08 Å, which is averaged out in the structure that is given."]}, "run_times": {"this_property": ["r²SCAN relaxation in a fixed cell, 9 runs (40 atoms, 64 k-points, spin-polarised): from 2.2 min (3 steps) to 4.8 min (6 steps) on 16 vCPUs (AMD EPYC), summing to 31 min.", "r²SCAN single point with band energies, 3 runs (40 atoms, 64 k-points, bands at 65 k-points, spin-polarised): 2.4 to 2.7 min each on 16 vCPUs (AMD EPYC), summing to 7.7 min.", "Together these used 10 vCPU-hours."]}}